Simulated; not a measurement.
{"formula": "NaGaO2", "space_group": "Pna2_1", "property": "infrared spectrum", "method": {"name": "r²SCAN, from the harmonic vibrations at Γ and the Born charges", "program": "dft", "known_error": "In our tests of r²SCAN on 200 measured infrared and Raman lines of 41 crystals, half of the frequencies were within 1.6% and nine in ten within 7%, soft ones worst, but no intensity was compared with a measurement."}, "notes": ["By symmetry, the optical modes are 12A2, seen in Raman spectra alone; and 11A1 + 11B1 + 11B2, seen in both Raman and infrared spectra.", "Only a few kinds of bond are examined in naming a mode's motion, so it may also stretch others.", "The lines are at their harmonic, transverse frequencies. Stability away from Γ wasn't calculated. Intensities are areas, averaged over directions and for a mole of the formula as it's written. A relative one has the largest as 100, and is null where symmetry forbids the line. Brackets give the direction of the field that is absorbed. Only the main shares of the kinetic energy are given.", "The remaining notes are on the crystal's structure and ground state.", "The gap in r²SCAN is typically 20 to 30% too narrow, by our tests."], "caution": "Some of these results are doubtful; see the notes after them.", "values": {"infrared_active_lines": 33, "strongest_line_cm-1": 660, "its_intensity_km_per_mol": 283, "total_intensity_km_per_mol": 1781, "highest_polar_longitudinal_frequency_cm-1": 768, "lines": [{"frequency_cm-1": 108, "symmetry": "A2", "relative_intensity": null, "raman_active": true, "kinetic_energy": "Ga 55%, O 29%, Na 16%"}, {"frequency_cm-1": 112, "symmetry": "A1 (∥ c)", "relative_intensity": 0, "raman_active": true, "kinetic_energy": "Ga 51%, Na 26%, O 23%"}, {"frequency_cm-1": 120, "symmetry": "B1 (∥ a)", "relative_intensity": 0, "raman_active": true, "kinetic_energy": "Ga 41%, O 31%, Na 28%"}, {"frequency_cm-1": 146, "symmetry": "A2", "relative_intensity": null, "raman_active": true, "kinetic_energy": "Ga 51%, Na 27%, O 22%"}, {"frequency_cm-1": 151, "symmetry": "A1 (∥ c)", "relative_intensity": 0, "raman_active": true, "kinetic_energy": "Na 52%, O 24%, Ga 24%"}, {"frequency_cm-1": 163, "symmetry": "B2 (∥ b)", "relative_intensity": 0, "raman_active": true, "kinetic_energy": "Ga 40%, Na 37%, O 22%"}, {"frequency_cm-1": 163, "symmetry": "A2", "relative_intensity": null, "raman_active": true, "kinetic_energy": "Na 80%"}, {"frequency_cm-1": 167, "symmetry": "B1 (∥ a)", "relative_intensity": 0, "raman_active": true, "kinetic_energy": "Na 48%, Ga 35%, O 17%"}, {"frequency_cm-1": 194, "symmetry": "A2", "relative_intensity": null, "raman_active": true, "kinetic_energy": "O 51%, Na 31%, Ga 18%"}, {"frequency_cm-1": 196, "symmetry": "A1 (∥ c)", "relative_intensity": 8, "raman_active": true, "kinetic_energy": "Na 75%, Ga 18%"}, {"frequency_cm-1": 202, "symmetry": "B1 (∥ a)", "relative_intensity": 5, "raman_active": true, "kinetic_energy": "Na 76%, Ga 20%"}, {"frequency_cm-1": 203, "symmetry": "B2 (∥ b)", "relative_intensity": 0, "raman_active": true, "kinetic_energy": "Na 96%"}, {"frequency_cm-1": 204, "symmetry": "A1 (∥ c)", "relative_intensity": 5, "raman_active": true, "kinetic_energy": "Na 46%, Ga 33%, O 20%"}, {"frequency_cm-1": 217, "symmetry": "A2", "relative_intensity": null, "raman_active": true, "kinetic_energy": "Na 59%, Ga 25%, O 16%"}, {"frequency_cm-1": 226, "symmetry": "B2 (∥ b)", "relative_intensity": 0, "raman_active": true, "kinetic_energy": "Na 53%, Ga 35%"}, {"frequency_cm-1": 227, "symmetry": "B1 (∥ a)", "relative_intensity": 0, "raman_active": true, "kinetic_energy": "O 38%, Na 34%, Ga 28%"}, {"frequency_cm-1": 245, "symmetry": "B2 (∥ b)", "relative_intensity": 0, "raman_active": true, "kinetic_energy": "O 49%, Na 34%, Ga 18%"}, {"frequency_cm-1": 262, "symmetry": "A1 (∥ c)", "relative_intensity": 11, "raman_active": true, "kinetic_energy": "Ga 51%, Na 30%, O 19%"}, {"frequency_cm-1": 267, "symmetry": "B2 (∥ b)", "relative_intensity": 11, "raman_active": true, "kinetic_energy": "Ga 61%, Na 29%"}, {"frequency_cm-1": 270, "symmetry": "A2", "relative_intensity": null, "raman_active": true, "kinetic_energy": "Na 63%, O 23%"}, {"frequency_cm-1": 277, "symmetry": "B1 (∥ a)", "relative_intensity": 2, "raman_active": true, "kinetic_energy": "Na 61%, Ga 27%"}, {"frequency_cm-1": 284, "symmetry": "A2", "relative_intensity": null, "raman_active": true, "kinetic_energy": "Ga 67%, O 23%"}, {"frequency_cm-1": 289, "symmetry": "A1 (∥ c)", "relative_intensity": 19, "raman_active": true, "kinetic_energy": "O 75%"}, {"frequency_cm-1": 291, "symmetry": "A1 (∥ c)", "relative_intensity": 17, "raman_active": true, "kinetic_energy": "O 58%, Na 37%"}, {"frequency_cm-1": 293, "symmetry": "B2 (∥ b)", "relative_intensity": 13, "raman_active": true, "kinetic_energy": "O 63%, Na 27%"}, {"frequency_cm-1": 298, "symmetry": "B1 (∥ a)", "relative_intensity": 39, "raman_active": true, "kinetic_energy": "O 69%, Na 24%"}, {"frequency_cm-1": 327, "symmetry": "A2", "relative_intensity": null, "raman_active": true, "kinetic_energy": "O 86%"}, {"frequency_cm-1": 335, "symmetry": "B1 (∥ a)", "relative_intensity": 30, "raman_active": true, "kinetic_energy": "O 60%, Ga 30%"}, {"frequency_cm-1": 353, "symmetry": "B2 (∥ b)", "relative_intensity": 0, "raman_active": true, "kinetic_energy": "O 70%, Ga 26%"}, {"frequency_cm-1": 437, "symmetry": "A2", "relative_intensity": null, "raman_active": true, "kinetic_energy": "O 80%, Ga 17%"}, {"frequency_cm-1": 440, "symmetry": "A1 (∥ c)", "relative_intensity": 5, "raman_active": true, "kinetic_energy": "O 98%"}, {"frequency_cm-1": 452, "symmetry": "B1 (∥ a)", "relative_intensity": 33, "raman_active": true, "kinetic_energy": "O 80%, Ga 19%"}, {"frequency_cm-1": 469, "symmetry": "A1 (∥ c)", "relative_intensity": 64, "raman_active": true, "kinetic_energy": "O 69%, Ga 30%", "motion": "stretches Ga–O"}, {"frequency_cm-1": 490, "symmetry": "B2 (∥ b)", "relative_intensity": 20, "raman_active": true, "kinetic_energy": "O 79%, Ga 20%", "motion": "stretches Ga–O"}, {"frequency_cm-1": 497, "symmetry": "B2 (∥ b)", "relative_intensity": 72, "raman_active": true, "kinetic_energy": "O 75%, Ga 24%", "motion": "stretches Ga–O"}, {"frequency_cm-1": 517, "symmetry": "A2", "relative_intensity": null, "raman_active": true, "kinetic_energy": "O 79%, Ga 21%", "motion": "stretches Ga–O"}, {"frequency_cm-1": 528, "symmetry": "B1 (∥ a)", "relative_intensity": 0, "raman_active": true, "kinetic_energy": "O 80%, Ga 20%", "motion": "stretches Ga–O"}, {"frequency_cm-1": 651, "symmetry": "A1 (∥ c)", "relative_intensity": 11, "raman_active": true, "kinetic_energy": "O 90%", "motion": "stretches Ga–O"}, {"frequency_cm-1": 660, "symmetry": "B1 (∥ a)", "relative_intensity": 100, "raman_active": true, "kinetic_energy": "O 90%", "motion": "stretches Ga–O"}, {"frequency_cm-1": 670, "symmetry": "B2 (∥ b)", "relative_intensity": 83, "raman_active": true, "kinetic_energy": "O 90%", "motion": "stretches Ga–O"}, {"frequency_cm-1": 678, "symmetry": "A2", "relative_intensity": null, "raman_active": true, "kinetic_energy": "O 90%", "motion": "stretches Ga–O"}, {"frequency_cm-1": 685, "symmetry": "A1 (∥ c)", "relative_intensity": 73, "raman_active": true, "kinetic_energy": "O 91%", "motion": "stretches Ga–O"}, {"frequency_cm-1": 737, "symmetry": "A2", "relative_intensity": null, "raman_active": true, "kinetic_energy": "O 93%", "motion": "stretches Ga–O"}, {"frequency_cm-1": 751, "symmetry": "B2 (∥ b)", "relative_intensity": 1, "raman_active": true, "kinetic_energy": "O 100%", "motion": "stretches Ga–O"}, {"frequency_cm-1": 754, "symmetry": "B1 (∥ a)", "relative_intensity": 4, "raman_active": true, "kinetic_energy": "O 93%", "motion": "stretches Ga–O"}]}, "structure": {"cell": {"a": 5.516, "b": 7.189, "c": 5.284}, "sites": [["Na", "4a", 0.0673, 0.1225, 0], ["Ga", "4a", 0.0639, 0.6262, 0.0159], ["O", "4a", 0.0398, 0.5888, 0.3617], ["O", "4a", 0.1124, 0.1632, 0.4353]], "relaxed_in": "r²SCAN", "starting_structure": "a measured one from the Crystallography Open Database"}, "ground_state": {"method": "r²SCAN", "program": "dft", "energy_above_hull_meV_per_atom": 0, "magnetic_order": "none"}, "notes_on_the_results": {"notes": ["The second strongest line, at 670 cm⁻¹, is 83% as strong as the strongest, so a small error could make them change places.", "The Born charges, as means over directions and each element's atoms, are 1.04 for Na, 2.63 for Ga and −1.84 for O. A line's dipole needn't follow from the mean Born charges, since their principal values run from −2.62 to −1.33 for O."]}, "run_times": {"this_property": ["r²SCAN DFPT Γ-point phonons, permittivity and Born charges with their ground state (16 atoms, 48 k-points, further k-points of its own for the field's response): 1.7 min on 4 vCPUs (Intel Xeon 6975P-C)."]}}